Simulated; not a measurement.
{"formula": "LaRh2IrAl4", "space_group": "R-3m", "property": "Mössbauer parameters", "of": {"nucleus": "193Ir"}, "method": {"name": "r²SCAN", "program": "dft", "known_error": "These runs use's own PAW data, which differ from the ground state's."}, "notes": ["Spin–orbit coupling is left out, which can move the gradients at and beside Ir. In our tests it moved some heavy elements' by next to nothing, and Bi's in Bi₂Se₃ by over half."], "structure": {"cell": {"a": 4.197, "c": 27.541}, "sites": [["La", "3a", 0, 0, 0], ["Rh", "6c", 0, 0, 0.2302], ["Ir", "3b", 0, 0, 0.5], ["Al", "6c", 0, 0, 0.1341], ["Al", "6c", 0, 0, 0.4095]], "relaxed_in": "r²SCAN", "starting_structure": "a calculated one from the Alexandria database"}, "values": {"sites": {"Ir": {"isomer_shift_mm_per_s": -0.26, "quadrupole_splitting_mm_per_s": -0.45, "Vzz_1e21_V_per_m2": -2.91, "asymmetry": 0, "Vzz_axis": "along c (towards a neighbouring Al)"}}}, "ground_state": {"method": "r²SCAN", "program": "dft", "energy_above_hull_meV_per_atom": 98, "magnetic_order": "none"}, "notes_on_the_results": {"notes": ["The parameters are for atoms at rest. Velocities are for the γ ray of 73 keV. The splitting has the sign of eQVzz, for the ground level's tabulated quadrupole moment Q of +751 mb (Stone, IAEA, INDC(NDS)-0833, 2021).", "By Löwdin's projections in the DFT code, Ir's d orbitals hold 8.23 electrons, and dxy + dx²−y² − (dxz + dyz)/2 − dz² is +0.02, with z along the axis of Vzz. These counts move charge from anions to cations, so they compare only between sites with like neighbours, and to about 0.03 electron. A positive imbalance makes Vzz more positive, but uneven p orbitals, which aren't counted, often outweigh it.", "The isomer shift is against Ir metal, from the density at the nucleus by a straight line that is fitted to the measured shifts of 7 sites. So few sites make the known error itself unsure, and five of them are complex ions, which we calculated in salts of our own choice."]}, "run_times": {"this_property": ["r²SCAN single point with electric field gradients (8 atoms, 3,267 k-points): 3.0 min on 4 vCPUs (Intel Xeon).", "r²SCAN single point with electric field gradients on a coarser k-mesh as a check (8 atoms, 1,350 k-points): 16 s on 4 vCPUs (Intel Xeon).", "r²SCAN single point (8 atoms, 722 k-points): 16 s on 4 vCPUs (Intel Xeon).", "Together these used 14 vCPU-minutes."]}}